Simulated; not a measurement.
{"formula": "Ti0.25Zr0.75", "space_group": "P6_3/mmc", "property": "random alloy", "of": {"alloy": "Ti1-xZrx", "x": 0.75}, "method": {"name": "r²SCAN on a special quasirandom cell of 60 atoms, at 0 K and without the entropy of mixing", "program": "The DFT code, and icet 4.0 for the arrangement", "known_error": "In our tests on six alloys of two metals, the mixing energy missed the measured or fitted one by 17 meV per atom on average, and by 48 in Cu–Au."}, "notes": ["Neither end member was found to have moments, and the cell was calculated without spin.", "The distances are means over each shared site's 12 nearest atoms.", "The formation energy is relative to ω-Ti (lower in r²SCAN than its usual form) and ω-Zr (lower in r²SCAN than its usual form)."], "structure": {"cell": {"a": 3.175, "c": 5.027}, "sites": [[{"Ti": 0.25, "Zr": 0.75}, "2c", "1/3", "2/3", 0.25]], "relaxed_in": "r²SCAN", "starting_structure": "one between the relaxed Ti and Zr, both begun in the structure of Ti, which is a measured one from the Crystallography Open Database"}, "values": {"mixing_energy_meV_per_atom": 40.0, "interaction_parameter_eV_per_shared_site": 0.213, "formation_energy_eV_per_atom": 0.053, "density_g_per_cm3": 6.08, "volume_Å3_per_atom": 21.95, "volume_above_vegards_law_percent": 0.5, "mean_nearest_neighbour_distances_Å": {"Ti–Ti": 3.05, "Ti–Zr": 3.12, "Zr–Zr": 3.17}}, "ground_state": {"method": "r²SCAN", "program": "dft", "energy_above_hull_meV_per_atom": 53}, "notes_on_the_results": {"notes": ["Among measured and predicted phases the hull is of Zr in its lowest form and Ti in its lowest form, and lies 13 meV per atom below the end members in this structure, from which the mixing energy is taken.", "The mixing energy takes the end members on the cell's own k-points, and would be 40.0 meV per atom with them on their usual meshes. In our tests on small cells of metals, the k-points left errors of up to 4 meV per atom in the mixing energy.", "The structure is the supercell's average, in Ti's symmetry, and the atoms lie up to 0.17 Å from its sites. A learned potential took the relaxation's first steps, and DFT finished it.", "Another structure of this formula, one built by analogy with a form of HfZr₃, in space group P6_3/mmc, lies 11 meV per atom below the crystal. That structure has a formation energy of 0.043 eV per atom and 21.9 Å³ per atom, and is listed with 8 atoms in its primitive cell. On its own mesh of k-points, that structure's gap is zero in r²SCAN."]}, "run_times": {"this_property": ["r²SCAN single point, 8 runs (2 atoms): from 1 s (1,764 k-points, light settings) to 29 s (2,400 k-points) on 4 vCPUs, summing to 74 s.", "r²SCAN single point (60 atoms, 80 k-points): 21 min on 16 vCPUs (AMD EPYC).", "r²SCAN relaxation, 4 runs (2 atoms): from 9 s (3,179 k-points, 5 steps) to 41 s (5,200 k-points, 5 steps) on 4 vCPUs, summing to 1.7 min.", "r²SCAN relaxation (60 atoms, 48 k-points, 6 steps): 56 min on 16 vCPUs (AMD EPYC).", "r²SCAN single point with band energies, 2 runs (2 atoms): 3 s (1,521 k-points, bands at 424 k-points) and 10 s (1,152 k-points, bands at 326 k-points) on 4 vCPUs (AMD EPYC).", "The learned potential PET-MAD, first guess at the structure, which DFT may not use (2 atoms): 12 s on 4 vCPUs (AMD EPYC).", "The learned potential PET-MAD, relaxations of the shaken end members, with the choice of their supercell (60 atoms): 34 s on 4 vCPUs (AMD EPYC).", "icet and the learned potential PET-MAD, search for a special quasirandom structure, and its relaxation to start DFT from (60 atoms): 31 s on 4 vCPUs (AMD EPYC).", "Together these used 21 vCPU-hours.", "Its runs, timed or not, include those on its pure end members."]}}